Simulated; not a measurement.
{"formula": "CuTaSe3", "space_group": "Pnma", "property": "Bader charges", "method": {"name": "r²SCAN, with Bader's analysis of the density", "program": "our DFT code", "known_error": "In our tests on over 100 crystals, our DFT code's and VASP's mean charges of an element differed by 0.01 e in the median, and by about 0.3 e at most, in perchlorates, where our DFT code's match a calculation with all the electrons."}, "notes": ["Sites are numbered by element in the order of the structure's list, and are given only where an element's atoms differ by 0.05 e or more.", "A Bader charge is not an oxidation state: in a salt it's usually smaller, and in an alloy it also counts how the atoms share the space.", "Our own script averages the atoms' charges, and gives any maximum of the density on a bond between two like atoms of a non-metal or metalloid to those atoms.", "The values leave out spin–orbit coupling.", "The remaining notes are on the crystal's structure and ground state.", "r²SCAN puts Cu's and Ag's filled d levels too high, so such a compound's gap is typically 0.6 to 1.1 eV too narrow, and can close."], "structure": {"cell": {"a": 9.983, "b": 3.644, "c": 12.354}, "sites": [["Cu", "4c", 0.2254, 0.25, 0.2188], ["Ta", "4c", 0.3919, 0.25, 0.8674], ["Se", "4c", 0.282, 0.25, 0.4045], ["Se", "4c", 0.4181, 0.25, 0.0984], ["Se", "4c", 0.4197, 0.25, 0.673]], "relaxed_in": "r²SCAN", "starting_structure": "a calculated one from the Alexandria database"}, "values": {"mean_charges_e": {"Cu": 0.37, "Ta": 1.85, "Se": -0.74}, "charges_of_unlike_sites_e": {"Se1": -0.73, "Se2": -0.88, "Se3": -0.61}, "mean_basin_volumes_Å3": {"Cu": 13.8, "Ta": 13.4, "Se": 28.4}}, "ground_state": {"method": "r²SCAN", "program": "our DFT code", "energy_above_hull_meV_per_atom": 0, "magnetic_order": "none"}, "run_times": {"this_property": ["Our DFT code, r²SCAN single point with Bader charges (20 atoms, 80 k-points): 56 s on 4 vCPUs (AMD EPYC)."]}}